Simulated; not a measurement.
{"formula": "SrLa2Fe6Si6", "space_group": "I4/mmm", "property": "altermagnetism and spin splitting", "method": {"name": "r²SCAN", "program": "dft", "known_error": "Its classing of a given order agreed with a second analysis for all 137 antiferromagnets in our tests, so it is as sure as the calculated order and structure."}, "notes": ["These values belong to the calculated collinear order, which may well not be the real one, and another order would have others.", "The remaining notes are on the crystal's structure and ground state.", "r²SCAN puts the magnetic metals Cr, Fe and Co too low in energy beside many of their compounds, so one that has been made can seem unstable, most of all where that element is among its competing phases.", "r²SCAN can give a metal moments that are too large, or that the real one lacks, and can choose the wrong order."], "caution": "The crystal's structure or ground state is in some doubt; see the notes after the results.", "values": {"is_altermagnet": false, "largest_spin_moment_within_a_sphere_μB": 2.44}, "structure": {"cell": {"a": 4.116, "c": 30.661}, "sites": [["Sr", "2a", 0, 0, 0], ["La", "4e", 0, 0, 0.3333], ["Fe", "4d", 0, 0.5, 0.25], ["Fe", "8g", 0, 0.5, 0.0856], ["Si", "4e", 0, 0, 0.1246], ["Si", "4e", 0, 0, 0.2106], ["Si", "4e", 0, 0, 0.4521]], "relaxed_in": "r²SCAN", "starting_structure": "a calculated one, made by putting other elements into a structure from the Materials Project or the Crystallography Open Database and relaxing it with the learned potential PET-OMat"}, "ground_state": {"method": "r²SCAN", "program": "dft", "energy_above_hull_meV_per_atom": 57, "magnetic_order": "antiferromagnetic"}, "notes_on_the_results": {"notes": ["In the calculated order, spins are opposed in half of the Fe1–Fe1 pairs at 2.91 Å and in half of the Fe2–Fe2 pairs at 2.91 Å. An element's sites are numbered as they come in the structure. The real crystal's pattern can be another.", "It isn't an altermagnet, since a translation takes one spin's atoms to the other's, which makes the two spins' bands the same at every k-point. None of the orders that were searched is one.", "The remaining notes are on the crystal's structure and ground state.", "In its magnetic order, a distortion strains the crystal by up to 1.5%, which is averaged out in the structure that is given."]}}